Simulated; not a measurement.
{"formula": "Ir4PtAl5", "space_group": "P4/mmm", "property": "orbital make-up of the electronic states", "method": {"name": "r²SCAN, with Löwdin's projections of the states", "program": "our DFT code", "known_error": "In our tests on 61 crystals, our DFT code and VASP agreed within 0.05 eV on a centre and 1 point on a share nine times in ten, but another choice of orbitals often changes a share by 10 to 60% of itself, and typically moves a centre by 0.1 eV, or by 0.3 for an early metal's d and 0.7 for a metal's p."}, "notes": ["Our DFT code projects the states on free atoms' orbitals, made orthogonal by Löwdin's method, and our own script averages over energy, so counts and shares are approximate.", "A shell's centre is the mean energy of the middle 80% of its filled states, over all its element's atoms, and its marks are the means around their 10% and 90% points. Its count includes its share of the bonds, so a formally empty shell has one too.", "Energies are from the Fermi level, and states are counted down to −12 eV, or −17 for Al 3p. A shell may have gaps between its marks, so its centre is a mean and needn't be a level. Weight in a distant band can pull a mark far out, and the centre too.", "Densities of states are of both spins, and are converged to about 5%, except beside narrow peaks and in dips. Those at the Fermi level are averaged over about 0.1 eV, so beside a steep edge they take in its tail.", "The rest of the states lies in shells that aren't named, such as most elements' outer s, or in no orbital, as between the atoms. Most metals' empty p shells aren't projected on, so their neighbours' counts and shares take in part of that weight.", "These states are calculated without spin–orbit coupling, which would split Ir 5d and Pt 5d."], "values": {"filled_shells": {"Ir 5d": {"electrons_per_atom": 8.2, "centre_eV": -3.89, "lower_mark_eV": -6.7, "upper_mark_eV": -1.9}, "Pt 5d": {"electrons_per_atom": 9.1, "centre_eV": -4.45, "lower_mark_eV": -6.8, "upper_mark_eV": -2.2}, "Al 3p": {"electrons_per_atom": 2.2, "centre_eV": -5.44, "lower_mark_eV": -9.3, "upper_mark_eV": -1.9}}, "states_at_the_fermi_level_per_eV_per_atom": 0.17, "mean_states_per_eV_per_atom_in_ranges_from_the_fermi_level": {"−1.5 to 0 eV": 0.23, "−0.3 to 0 eV": 0.16, "0 to 0.3 eV": 0.2, "0 to 1.5 eV": 0.35}, "shares_at_the_fermi_level_percent": {"Ir 5d": 43, "Al 3p": 26, "Pt 5d": 12, "the rest": 19}, "states_at_the_fermi_level_per_eV_per_atom_of_its_element": {"Ir 5d": 0.18, "Pt 5d": 0.21, "Al 3p": 0.086}}, "structure": {"cell": {"a": 2.937, "c": 15.818}, "sites": [["Ir", "2g", 0, 0, 0.2076], ["Ir", "2g", 0, 0, 0.4034], ["Pt", "1a", 0, 0, 0], ["Al", "1d", 0.5, 0.5, 0.5], ["Al", "2h", 0.5, 0.5, 0.1077], ["Al", "2h", 0.5, 0.5, 0.305]], "relaxed_in": "r²SCAN", "starting_structure": "a calculated one from the Alexandria database"}, "ground_state": {"method": "r²SCAN", "program": "our DFT code", "energy_above_hull_meV_per_atom": 31, "magnetic_order": "none"}, "notes_on_the_results": {"notes": ["Within 1.5 eV of the Fermi level the density of states, per eV and atom and averaged over about 0.1 eV, is highest (0.60) at +1.05 eV. Within 1.5 eV of the Fermi level it is lowest (0.15) at −0.10 eV."]}, "run_times": {"this_property": ["Our DFT code, r²SCAN single point with density of states (10 atoms, 432 k-points, 2,420-point k-mesh for the density of states): 13 s on 16 vCPUs (AMD EPYC)."]}}